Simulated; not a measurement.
{"formula": "Mg2Mo3O8", "space_group": "P6_3mc", "property": "point defect", "of": {"defect": "interstitial H"}, "method": {"name": "HSE06 supercell at one k-point, with the atoms held where r²SCAN left them after a search in PBEsol, and corrected for its size", "program": "VASP 6.6.1, with our DFT code for the band gap and the permittivities, and pydefect 0.10.1 for the correction", "known_error": "This sort of defect wasn't checked systematically, but donors' levels deeper than 0.1 eV were 0.3 eV from measured ones on average, and anion vacancies' 0.5 eV."}, "notes": ["Charges from +1 to −1 were calculated, in a supercell of 78 atoms whose images lie 9.9 Å apart. There, at one mean-value k-point, away from Γ, VASP relaxed twelve defect structures with PBEsol, and then, with r²SCAN, the best at each charge that the defect held. A relaxation stops, often at its first step in the second functional, once it is predicted to gain under 4 meV more in the first or 8 meV in the second, and that gain is counted. One that runs out of steps may have up to 50 meV left. The size correction (after Kumagai and Oba) uses a static permittivity of 6.8 to 13.8 by axis.", "Only its likeliest places were calculated, so a lower one may have been missed. Only the nearest neighbours are listed, so longer bonds may be left out.", "The remaining notes are on the crystal's structure and ground state.", "The gap in r²SCAN is typically 20 to 30% too narrow, by our tests."], "caution": "Some of these results are doubtful; see the notes after them.", "values": {"host_band_gap_eV": 2.98, "stable_charges": [1, 0, -1], "transition_levels": [{"charges": "+1/0", "above_valence_band_eV": 1.68, "below_conduction_band_eV": 1.3}, {"charges": "0/-1", "above_valence_band_eV": 2.83, "below_conduction_band_eV": 0.15}]}, "structure": {"cell": {"a": 5.754, "c": 9.923}, "sites": [["Mg", "2b", "1/3", "2/3", 0], ["Mg", "2b", "1/3", "2/3", 0.4355], ["Mo", "6c", 0.1455, 0.8545, 0.6968], ["O", "2a", 0, 0, 0.0543], ["O", "2b", "1/3", "2/3", 0.8024], ["O", "6c", 0.1674, 0.8326, 0.3138], ["O", "6c", 0.4875, 0.5125, 0.5806]], "relaxed_in": "r²SCAN", "starting_structure": "a measured one from the Crystallography Open Database"}, "ground_state": {"method": "r²SCAN", "program": "our DFT code", "energy_above_hull_meV_per_atom": 0, "magnetic_order": "none"}, "notes_on_the_results": {"notes": ["VASP then ran HSE06 on four of the defect's structures and on the perfect cell, with the atoms held. Those are the states that were stable in r²SCAN or might become so, and the hybrid hasn't tested any other charge. The valence-band top is the perfect cell's highest level, moved by r²SCAN's step from its k-point to the true top, and the gap of 3.0 eV is HSE06's by our DFT code.", "As the Fermi level rises through the gap, the defect's charge goes from +1 to 0, then −1. (+1/0) lies 1.68 eV above the valence-band top and 1.30 eV below the conduction-band bottom. (0/−1) lies 2.83 eV above the valence-band top and 0.15 eV below the conduction-band bottom.", "Counting from the valence-band top, the study from r²SCAN's energies, in the same gap, has (+1/0) at 1.73 eV; (0/−1) at 2.64 eV.", "At a charge of +1, it has 1 O at 1.07 Å. At a charge of 0, with one unpaired electron and 73% of the atoms' spin on two Mo, it has 1 O at 1.03 Å. At a charge of −1, it has 1 O at 1.03 Å.", "In r²SCAN the lowest state at a charge of −1 came from the proton's own structure, and lies 1.03 eV below the best from the other starting structures. From +1 to that state the H stays bonded to O, and the highest filled orbital then has its largest share, 27%, on one Mo.", "In the study in r²SCAN, the last electron at a charge of −1 is bound hardly more deeply, if at all, than one that traps itself in the perfect crystal, which gains 0.42 eV with its self-interaction avoided. So it may belong or pass to the host, and that charge may not be stable. In such a compound of Mo, HSE06's gap may be too wide as well as too narrow, and the levels' depths err with it."]}, "run_times": {"this_property": ["Our DFT code, r²SCAN single point (26 atoms, 48 k-points): 14 s on 4 vCPUs (Intel Xeon).", "Our DFT code, HSE06 single point with band energies (26 atoms, 48 k-points, bands at 1 k-point): 59 s on 16 vCPUs (AMD EPYC).", "Our DFT code, r²SCAN single point with band energies (26 atoms, 75 k-points, bands at 4 k-points): 21 s on 4 vCPUs (Intel Xeon).", "Our DFT code, r²SCAN DFPT Γ-point phonons, permittivity and Born charges with their ground state (26 atoms, 75 k-points, further k-points of its own for the field's response): 3.0 min on 16 vCPUs (Intel Xeon).", "pydefect, finite-size charge corrections, 16 runs: 2 to 3 s each on 4 vCPUs (AMD EPYC), summing to 47 s.", "Its runs, timed or not, include those on the perfect crystal, and the semilocal search for the defect's structures."]}}